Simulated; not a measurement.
{"formula": "La6FeBi2", "space_group": "P-62m", "property": "orbital make-up of the electronic states", "method": {"name": "r²SCAN+rVV10, with Löwdin's projections of the states", "program": "our DFT code", "known_error": "In our tests on 61 crystals, our DFT code and VASP agreed within 0.05 eV on a centre and 1 point on a share nine times in ten, but another choice of orbitals often changes a share by 10 to 60% of itself, and typically moves a centre by 0.1 eV, or by 0.3 for an early metal's d and 0.7 for a metal's p."}, "notes": ["Our DFT code projects the states on free atoms' orbitals, made orthogonal by Löwdin's method, and our own script averages over energy, so counts and shares are approximate.", "A shell's centre is the mean energy of the middle 80% of its filled states, over all its element's atoms, and its marks are the means around their 10% and 90% points. Its count includes its share of the bonds, so a formally empty shell has one too.", "Energies are from the Fermi level, and states are counted down to −12 eV, or −17 for La 5d, Bi 6s and Bi 6p. A shell may have gaps between its marks, so its centre is a mean and needn't be a level. Weight in a distant band can pull a mark far out, and the centre too.", "Densities of states are of both spins, and are converged to about 5%, except beside narrow peaks and in dips. Those at the Fermi level are averaged over about 0.1 eV, so beside a steep edge they take in its tail.", "The rest of the states lies in shells that aren't named, such as most elements' outer s, or in no orbital, as between the atoms. Most metals' empty p shells aren't projected on, so their neighbours' counts and shares take in part of that weight.", "The d shell of La is wide enough to take in part of the neighbours' states, so its weight in the filled states and at the Fermi level can be too high.", "The f shell of La is empty in the free atom, so its count is mixed in from other states, and its weight in the filled states and at the Fermi level depends much on the projection.", "These states are calculated without spin–orbit coupling, which would split Bi 6p.", "The remaining notes are on the crystal's structure and ground state.", "r²SCAN puts the magnetic metals Cr, Fe and Co too low in energy beside many of their compounds, so one that has been made can seem unstable, most of all where that element is among its competing phases.", "A non-collinear magnetic order, of which none was calculated, may be lower.", "r²SCAN+rVV10 can give a metal moments that are too large, or that the real one lacks, and can choose the wrong order."], "caution": "The crystal's structure or ground state is in some doubt; see the notes after the results.", "values": {"filled_shells": {"La 5d": {"electrons_per_atom": 2.3, "centre_eV": -1.58, "lower_mark_eV": -4.2, "upper_mark_eV": -0.2}, "La 4f": {"electrons_per_atom": 0.1, "centre_eV": -1.22, "lower_mark_eV": -3.0, "upper_mark_eV": -0.1}, "Fe 3d": {"electrons_per_atom": 6.6, "centre_eV": -2.75, "lower_mark_eV": -3.5, "upper_mark_eV": -0.9}, "Bi 6s": {"electrons_per_atom": 1.6, "centre_eV": -11.03, "lower_mark_eV": -11.2, "upper_mark_eV": -10.9}, "Bi 6p": {"electrons_per_atom": 3.6, "centre_eV": -2.69, "lower_mark_eV": -3.5, "upper_mark_eV": -1.7}}, "states_at_the_fermi_level_per_eV_per_atom": 1.29, "mean_states_per_eV_per_atom_in_ranges_from_the_fermi_level": {"−1.5 to 0 eV": 0.95, "−0.3 to 0 eV": 0.99, "0 to 0.3 eV": 1.46, "0 to 1.5 eV": 1.47}, "shares_at_the_fermi_level_percent": {"La 5d": 70, "La 4f": 7, "Fe 3d": 6, "Bi 6p": 3, "Bi 6s": 1, "the rest": 12}, "states_at_the_fermi_level_per_eV_per_atom_of_its_element": {"La 5d": 1.35, "La 4f": 0.14, "Fe 3d": 0.75, "Bi 6s": 0.03, "Bi 6p": 0.2}}, "structure": {"cell": {"a": 8.52, "c": 4.585}, "sites": [["La", "3f", 0.4184, 0, 0], ["La", "3g", 0.7761, 0, 0.5], ["Fe", "1a", 0, 0, 0], ["Bi", "2d", "1/3", "2/3", 0.5]], "relaxed_in": "r²SCAN+rVV10", "starting_structure": "a guess, made by putting other elements into another crystal's structure, and relaxing or resizing it with learned potentials"}, "ground_state": {"method": "r²SCAN+rVV10", "program": "our DFT code", "energy_above_hull_meV_per_atom": 88, "magnetic_order": "antiferromagnetic"}, "notes_on_the_results": {"notes": ["Within 1.5 eV of the Fermi level the density of states, per eV and atom and averaged over about 0.1 eV, is highest (2.87) at the upper end of that range. Within 1.5 eV of the Fermi level it is lowest (0.40) at −0.60 eV.", "The remaining notes are on the crystal's structure and ground state.", "In its magnetic order, a distortion shifts atoms by up to 0.03 Å, which is averaged out in the structure that is given."]}, "run_times": {"this_property": ["Our DFT code, r²SCAN+rVV10 single point with density of states (18 atoms, 5×5×5 k-mesh, 9×9×9 k-mesh for the density of states, spin-polarised): 16 min on 16 vCPUs (Intel Xeon)."]}}